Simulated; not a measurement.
{"formula": "ReTe2Cl12", "space_group": "P-1", "property": "phonon spectrum", "method": {"name": "harmonic phonons by finite displacements in r²SCAN+rVV10", "program": "The DFT code for the forces and phonopy 4.13 for the interpolation, with our own scripts for the force constants and sums", "known_error": "In our tests of r²SCAN on magnetic insulators, mostly with a U, the highest optical frequency at Γ, without any longitudinal shift, was typically 1% from the measured one and at worst 35% (17 crystals), and the entropy, which lacks the spins' part, up to 22% too low (4)."}, "notes": ["The force constants are from frozen waves at 8 distinct wavevectors, on a superlattice that is at least 12 Å across.", "The LO–TO splitting is from Born charges and ε∞ found by perturbation theory with PBEsol+U, on the crystal as relaxed in PBEsol+U, with a U of 2.5 eV on Re, so the longitudinal modes and the highest frequency are less sure than the rest.", "The optical frequencies at Γ are without the shift of the longitudinal modes.", "The sums over the modes are given whether or not the crystal survives to each temperature, and leave out anharmonicity, thermal expansion and the spins' part.", "The low modes, which move whole molecules or free atoms against one another, weren't tested against measurement.", "An instability between the calculated wavevectors could be missed, as could a weak one to a uniform strain.", "The Debye temperature is that of a Debye spectrum with the same mean frequency, and can lie far from the usual one, which rests on the sound waves.", "Wavevectors q are in the reciprocal axes of the conventional cell.", "The values leave out spin–orbit coupling.", "The remaining notes are on the crystal's structure and ground state.", "Without a U, the gap in r²SCAN+rVV10 of a compound with moments on an open d shell can be several times too narrow.", "With spin–orbit coupling a gap in r²SCAN+rVV10 is usually too narrow, so it needn't be nearer the real one than the gap without.", "The magnetic orders were compared without spin–orbit coupling, which is strong on Re, and can change which is lowest.", "r²SCAN+rVV10 can choose the wrong magnetic order, or give one to a crystal that really has none."], "caution": "Some of these results are doubtful; see the notes after them.", "values": {"has_imaginary_modes": false, "highest_frequency_cm-1": 369, "optical_frequencies_at_gamma_cm-1": [36, 45, 57, 59, 67, 69, 70, 73, 76, 85, 96, 100, 101, 109, 114, 120, 127, 140, 142, 145, 149, 155, 157, 163, 169, 174, 180, 189, 192, 193, 280, 283, 287, 291, 298, 327, 329, 337, 339, 349, 356, 366], "highest_longitudinal_frequency_at_gamma_cm-1": 368, "frequencies_at_zone_boundary_cm-1": {"q = (0, 1/2, 1/2)": [16, 36, 37, 41, 46, 52, 53, 63, 68, 72, 74, 76, 79, 92, 92, 100, 102, 117, 124, 132, 143, 144, 147, 149, 154, 162, 164, 166, 173, 183, 186, 191, 196, 284, 286, 290, 292, 297, 331, 331, 345, 349, 356, 358, 360], "q = (0, 0, 1/2)": [17, 21, 28, 34, 39, 54, 62, 68, 68, 69, 74, 83, 83, 92, 95, 105, 111, 115, 121, 126, 139, 142, 143, 150, 156, 159, 164, 172, 173, 181, 191, 192, 195, 281, 283, 288, 291, 314, 330, 332, 337, 338, 349, 366, 368], "q = (0, 1/2, 0)": [19, 34, 36, 38, 43, 47, 51, 67, 68, 71, 76, 79, 84, 91, 92, 98, 100, 116, 123, 131, 144, 146, 147, 147, 154, 161, 163, 166, 175, 183, 185, 190, 196, 282, 287, 289, 289, 306, 326, 336, 342, 346, 353, 362, 364], "q = (1/2, 1/2, 0)": [23, 33, 41, 46, 47, 64, 66, 67, 67, 70, 71, 80, 82, 88, 89, 93, 100, 125, 126, 132, 140, 140, 144, 148, 154, 158, 160, 166, 168, 183, 185, 197, 201, 278, 288, 289, 293, 299, 335, 338, 340, 348, 349, 358, 361], "q = (1/2, 0, 0)": [27, 36, 43, 45, 49, 54, 63, 63, 67, 70, 74, 75, 79, 87, 94, 94, 109, 122, 125, 130, 140, 143, 144, 148, 153, 157, 159, 168, 169, 183, 186, 195, 201, 281, 288, 291, 292, 294, 332, 334, 345, 349, 349, 360, 362], "q = (1/2, 0, 1/2)": [33, 40, 44, 45, 48, 51, 62, 64, 66, 70, 74, 77, 78, 89, 90, 94, 107, 122, 126, 130, 140, 144, 145, 146, 153, 157, 158, 168, 170, 183, 186, 196, 200, 280, 285, 289, 292, 301, 330, 336, 341, 347, 348, 360, 365], "q = (1/2, 1/2, 1/2)": [36, 38, 43, 47, 51, 54, 59, 65, 67, 74, 76, 77, 84, 84, 91, 96, 97, 126, 126, 134, 139, 140, 141, 149, 154, 158, 159, 164, 170, 183, 185, 195, 202, 279, 287, 288, 293, 302, 333, 337, 340, 344, 353, 356, 364]}, "dispersion_cm-1": {"(ζ, 0, 0)": {"ζ = 0": [0, 0, 0, 36, 45, 59, 60, 67, 69, 70, 73, 76, 85, 96, 100, 106, 109, 116, 121, 127, 141, 142, 145, 149, 155, 159, 163, 170, 174, 180, 189, 192, 199, 283, 287, 291, 297, 306, 329, 333, 337, 349, 354, 361, 366], "ζ = 1/4*": [9, 22, 38, 44, 48, 55, 61, 65, 68, 69, 74, 78, 82, 90, 96, 99, 107, 122, 125, 126, 141, 142, 145, 149, 153, 158, 162, 169, 172, 182, 187, 194, 200, 282, 287, 291, 295, 299, 330, 334, 342, 349, 351, 361, 365], "ζ = 1/2": [27, 36, 43, 45, 49, 54, 63, 63, 67, 70, 74, 75, 79, 87, 94, 94, 109, 122, 125, 130, 140, 143, 144, 148, 153, 157, 159, 168, 169, 183, 186, 195, 201, 281, 288, 291, 292, 294, 332, 334, 345, 349, 349, 360, 362]}, "(0, ζ, 0)": {"ζ = 0": [0, 0, 0, 36, 45, 57, 62, 67, 69, 70, 73, 76, 85, 96, 100, 104, 109, 114, 120, 127, 140, 142, 146, 149, 156, 163, 163, 174, 174, 180, 189, 192, 194, 282, 287, 291, 296, 312, 328, 329, 337, 349, 353, 363, 366], "ζ = 1/4*": [12, 22, 36, 38, 44, 52, 54, 65, 67, 71, 76, 78, 85, 91, 94, 99, 103, 119, 123, 126, 141, 144, 148, 149, 154, 162, 163, 171, 175, 180, 188, 192, 194, 281, 287, 289, 294, 308, 326, 335, 339, 348, 353, 363, 365], "ζ = 1/2": [19, 34, 36, 38, 43, 47, 51, 67, 68, 71, 76, 79, 84, 91, 92, 98, 100, 116, 123, 131, 144, 146, 147, 147, 154, 161, 163, 166, 175, 183, 185, 190, 196, 282, 287, 289, 289, 306, 326, 336, 342, 346, 353, 362, 364]}, "(0, 0, ζ)": {"ζ = 0": [0, 0, 0, 36, 45, 57, 59, 67, 70, 71, 74, 76, 85, 97, 100, 101, 109, 114, 121, 127, 140, 142, 145, 149, 156, 159, 163, 170, 174, 180, 191, 192, 195, 282, 284, 287, 291, 313, 329, 332, 337, 339, 349, 366, 366], "ζ = 1/4*": [11, 13, 21, 33, 42, 57, 62, 64, 70, 71, 73, 79, 84, 95, 96, 104, 110, 114, 121, 127, 139, 142, 144, 150, 156, 159, 163, 171, 174, 181, 191, 192, 195, 282, 283, 288, 291, 314, 329, 332, 337, 338, 349, 366, 367], "ζ = 1/2": [17, 21, 28, 34, 39, 54, 62, 68, 68, 69, 74, 83, 83, 92, 95, 105, 111, 115, 121, 126, 139, 142, 143, 150, 156, 159, 164, 172, 173, 181, 191, 192, 195, 281, 283, 288, 291, 314, 330, 332, 337, 338, 349, 366, 368]}}, "density_of_states": {"bin_width_cm-1": 20, "percent_of_modes": [1, 5, 8, 12, 9, 3, 6, 12, 7, 8, 1, 0, 0, 0, 10, 1, 5, 7, 3]}, "mean_frequency_cm-1": 167, "mean_frequency_by_element_cm-1": {"Re": 134, "Te": 133, "Cl": 176}, "debye_temperature_of_the_mean_frequency_K": 321, "widest_gap_cm-1": 74, "branch_groups": [{"branches": 33, "range_cm-1": [0, 204], "kinetic_energy_percent": {"Cl": 78, "Te": 15}}, {"branches": 5, "range_cm-1": [278, 316], "kinetic_energy_percent": {"Cl": 87, "Re": 12}}, {"branches": 7, "range_cm-1": [325, 369], "kinetic_energy_percent": {"Cl": 83, "Te": 16}}], "zero_point_energy_meV_per_atom": 31.1, "vibrational_free_energy_meV_per_atom": {"50 K": 30, "100 K": 24, "200 K": 2, "298 K": -32, "600 K": -177, "1000 K": -428}, "vibrational_entropy_J_per_K_mol_atoms": {"50 K": 6.3, "100 K": 14.9, "200 K": 28.1, "298 K": 37.1, "600 K": 53.9, "1000 K": 66.4}, "isochoric_heat_capacity_J_per_K_mol_atoms": {"50 K": 9.1, "100 K": 16.0, "200 K": 21.5, "298 K": 23.2, "600 K": 24.5, "1000 K": 24.8}, "isochoric_specific_heat_at_298_K_J_per_g_K": 0.402, "mean_on_site_force_constant_N_per_m": {"Re": 305, "Te": 229, "Cl": 86}, "rms_displacement_along_one_axis_at_298_K_Å": null, "rms_displacement_along_one_axis_at_0_K_Å": null, "rms_displacement_by_axis_at_298_K_Å": null}, "structure": {"cell": {"a": 6.472, "b": 6.933, "c": 10.589, "alpha": 71.52, "beta": 88.54, "gamma": 64.7}, "sites": [["Re", "1a", 0, 0, 0], ["Te", "2i", 0.2578, 0.5034, 0.75], ["Cl", "2i", -0.0026, 0.2408, 0.7845], ["Cl", "2i", 0.0283, 0.2646, 0.4342], ["Cl", "2i", 0.0789, 0.2218, 0.1018], ["Cl", "2i", 0.3989, 0.7818, 0.0104], ["Cl", "2i", 0.4383, 0.7429, 0.6941], ["Cl", "2i", 0.4897, 0.2633, 0.6387]], "relaxed_in": "r²SCAN+rVV10", "starting_structure": "a calculated one from the Materials Project"}, "ground_state": {"method": "r²SCAN+rVV10", "program": "dft", "energy_above_hull_meV_per_atom": 0, "magnetic_order": "antiferromagnetic"}, "notes_on_the_results": {"notes": ["No mode is imaginary at the wavevectors that were calculated. Between them the interpolation dips to 11i cm⁻¹ in a few modes, which is probably its own error. Calculated directly at q = (0, 1/5, 1/5), where it gave 8i, the lowest mode is 10 cm⁻¹. The interpolation dips at q = (1/4, 1/8, 1/8) too, where there is no direct result.", "The zone's boundary is listed only where a wave doubles the cell. The softest mode there has 50% of its kinetic energy on Cl, 29% on Re and 20% on Te, and moves the atoms mostly along a.", "The displacements are unsettled and may be far off, and the sums at 50 to 200 K are less sure than the rest, since they rest on the longest waves, which the interpolation makes too soft.", "The forces are those of its calculated antiferromagnetic order at 0 K.", "The dispersion's lines are in the reciprocal axes of the conventional cell, and run from Γ up to the wave that doubles the primitive cell. A point with * is interpolated, which is least sure for the lowest branches, and can make a real mode imaginary. At ζ = 0 the longitudinal modes have their shift for that direction. Here the interpolation may well make the lowest modes too soft.", "The remaining notes are on the crystal's structure and ground state.", "The ground state's band edges weren't searched for again with spin–orbit coupling, so its gap with that may be too wide."]}, "run_times": {"this_property": ["r²SCAN+rVV10 single point, 241 runs (spin-polarised): from 21 s (30 atoms, 48 k-points) to 5.9 min (150 atoms, 8 k-points) on 16 vCPUs, summing to 7.1 h.", "PBEsol+U single point (30 atoms, 12 k-points, spin-polarised): 16 s on 16 vCPUs (Intel Xeon).", "PBEsol+U relaxation, 2 runs (30 atoms, spin-polarised): 33 s (54 k-points, 2 steps) and 84 s (12 k-points, 13 steps) on 16 vCPUs (Intel Xeon).", "PBEsol+U single point with band energies, 3 runs (30 atoms, 54 k-points, spin-polarised): from 55 s (bands at 15 k-points) to 83 s (bands at 87 k-points) on 16 vCPUs, summing to 3.6 min.", "PBEsol+U DFPT permittivity and Born charges with their ground state (30 atoms, 24 k-points, further k-points of its own for the field's response, spin-polarised): 3.0 min on 16 vCPUs (Intel Xeon).", "phonopy, phonon spectrum and thermal properties from given force constants (15 atoms): 6 s on 4 vCPUs (AMD EPYC).", "phonopy, phonon density of states from given force constants (15 atoms): 3 s on 4 vCPUs (AMD EPYC).", "phonopy, phonon dispersion from given force constants (15 atoms): 2 s on 4 vCPUs (AMD EPYC).", "Together these used 116 vCPU-hours."]}}